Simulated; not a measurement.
{"formula": "BaYb2NiO5", "space_group": "Immm", "property": "electronic permittivity and Born charges", "method": {"name": "HSE06 perturbation theory, with the ions held, on the structure from r²SCAN+U (U = 2.4 eV on Ni), in its magnetic order and averaged over that order's domains", "program": "dft", "known_error": "In our tests of HSE06 on 15 magnetic insulators, beside four in which it gave no value or didn't finish, the electronic permittivity was typically 6% from the measured one, and no crystal's mean error was much over 10%, except in two compounds of Eu, whose values were 20 and 51% too high."}, "notes": ["The indices and the reflectance, at normal incidence, hold well below the gap and above the vibrations, and the polarisability is by Clausius and Mossotti's relation. A single permittivity is a mean over directions, and the single index and the reflectance follow from the mean electronic permittivity. The principal indices are listed lowest first, and the birefringence is their spread.", "Tensors have x along a and y in the plane of a and b, and a Born tensor is that of the atom at its site's listed position, with a row for each direction of the field. An element's sites are numbered in the structure's order.", "The structure's stability wasn't tested in HSE06.", "The values leave out spin–orbit coupling.", "The remaining notes are on the crystal's structure and ground state.", "A real form can lie above another if it is made at high pressure or temperature. DFT can also misrank two forms, as r²SCAN puts rutile above anatase, and hcp Co above bcc.", "r²SCAN binds trivalent Yb too weakly, by about 0.6 eV for each Yb atom beyond its usual error, and divalent YbCl₂ by 0.4, in our tests against measurement. It also puts Yb's filled 4f levels too high, which narrows the gap of a compound of divalent Yb or closes it.", "Beside the open 4f shell of trivalent Ce, Eu or Yb, the gap in r²SCAN+U usually opens at the 4f levels, and was 4 to 8 times too narrow in our tests on five oxides.", "r²SCAN+U can choose the wrong magnetic order, or give one to a crystal that really has none."], "caution": "Some of these results are doubtful; see the notes after them.", "structure": {"cell": {"a": 3.748, "b": 5.688, "c": 11.195}, "sites": [["Ba", "2a", 0, 0, 0], ["Yb", "4j", 0.5, 0, 0.2968], ["Ni", "2c", 0.5, 0.5, 0], ["O", "2d", 0.5, 0, 0.5], ["O", "8l", 0, 0.2394, 0.3496]], "relaxed_in": "r²SCAN+U (U = 2.4 eV on Ni)", "starting_structure": "a measured one from the Crystallography Open Database"}, "values": {"electronic_permittivity": 4.18, "refractive_index": 2.05, "principal_refractive_indices": [2.033, 2.038, 2.065], "birefringence": 0.032, "reflectance_below_the_gap": 0.118, "electronic_polarisability_Å3_per_formula_unit": 14.7, "electronic_permittivity_tensor": [[4.15, 0, 0], [0, 4.14, 0], [0, 0, 4.26]], "born_charges_e": [{"site": "Ba", "mean": 2.87, "tensor": [[2.8, 0, 0], [0, 3.25, 0], [0, 0, 2.57]]}, {"site": "Yb", "mean": 3.63, "tensor": [[3.54, 0, 0], [0, 3.52, 0], [0, 0, 3.82]]}, {"site": "Ni", "mean": 1.86, "tensor": [[1.8, 0, 0], [0, 1.58, 0], [0, 0, 2.2]]}, {"site": "O1", "mean": -2.29, "tensor": [[-2.45, 0, 0], [0, -1.77, 0], [0, 0, -2.65]]}, {"site": "O2", "mean": -2.42, "tensor": [[-2.31, 0, 0], [0, -2.53, 0.4], [0, 0.47, -2.44]]}]}, "ground_state": {"method": "r²SCAN+U", "program": "dft", "energy_above_hull_meV_per_atom": 21, "magnetic_order": "antiferromagnetic"}, "notes_on_the_results": {"notes": ["Where the gap without exact exchange is narrow or closed, as it is here, HSE06's electronic permittivity can be far off.", "The remaining notes are on the crystal's structure and ground state.", "Another structure of this formula, a measured one (COD 1006038) in space group Pnma, lies 21 meV per atom below the crystal."]}, "run_times": {"this_property": ["HSE06 single point (18 atoms, 48 k-points, spin-polarised): 35 min on 16 vCPUs (Intel Xeon).", "HSE06 DFPT permittivity and Born charges with their ground state (18 atoms, 48 k-points, spin-polarised): 77 min on 32 vCPUs (Intel Xeon).", "Together these used 50 vCPU-hours."]}}